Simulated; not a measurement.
{"formula": "CuFe2S3", "space_group": "Pnma", "property": "relaxed structure and ground state", "method": {"name": "r²SCANh", "program": "dft", "in_general": "The crystal is relaxed with density functional theory in a plane-wave PAW code, using r²SCANh, a hybrid of r²SCAN with a tenth of exact exchange, with spin. DFT starts from a learned potential's guess (PET-MAD or PET-OMat) where that lies near the starting structure, and from the starting structure too where the guess goes far. A few collinear magnetic orders are tried wherever a moment survives, and the relaxation keeps the starting symmetry unless such an order lowers it. All this is at 0 K, for perfectly ordered crystals, without zero-point energy, spin–orbit coupling, a Hubbard U or long-range dispersion forces. Here r²SCAN relaxes each crystal first and searches its magnetic orders. r²SCANh then relaxes it again on a coarser k-mesh, and its energy is corrected to the usual mesh by the change that r²SCAN shows between the two. That leaves an error of about 2 meV per atom in an insulator, and up to 20 in a metal. Where both functionals give a crystal no moments and a gap of over 0.15 eV, and r²SCAN shows that the coarser mesh displaces its structure, that is corrected in the same way."}, "caution": "Some of these results are doubtful; see the notes after them.", "structure": {"cell": {"a": 6.251, "b": 11.121, "c": 6.481}, "sites": [["Cu", "4c", 0.1218, 0.25, 0.0831], ["Fe", "8d", 0.1344, 0.0861, 0.5828], ["S", "4c", 0.2571, 0.25, 0.4111], ["S", "8d", 0.2347, 0.5858, 0.4118]], "relaxed_in": "r²SCANh", "starting_structure": "a measured one from the Crystallography Open Database", "before_relaxation": {"space_group": "Pnma", "cell": {"a": 6.22, "b": 11.1, "c": 6.46}, "sites": [["Cu", "4c", 0.1227, 0.25, 0.0836], ["Fe", "8d", 0.1366, 0.0871, 0.5852], ["S", "4c", 0.2577, 0.25, 0.4143], ["S", "8d", 0.233, 0.5846, 0.4116]]}}, "values": {"volume_Å3_per_atom": 18.77, "density_g_per_cm3": 4.0, "formation_energy_eV_per_atom": -0.644, "band_gap_eV": 1.58, "least_direct_gap_eV": 1.72, "magnetic_order": "antiferromagnetic", "net_spin_moment_μB_per_formula_unit": 0.0, "largest_atomic_spin_moment_μB": 3.46}, "measured": ["Measured at an unlisted temperature: a = 6.220 Å, b = 11.100 Å and c = 6.460 Å (McCammon et al., American Mineralogist 77, 937, 1992; COD 9001495). The relaxed volume is 1.0% larger. In the measured cell, the relaxed fractional coordinates put every atom within 0.03 Å of its measured place."], "notes_on_the_results": {"notes": ["Relaxed CuFe₂S₃: space group Pnma, 24 atoms in the primitive cell, 18.77 Å³ per atom, 4.00 g/cm³", "Neighbours: Cu has 4 S (1 at 2.28, 1 at 2.29 and 2 at 2.32 Å) [CuS₄ tetrahedron, angles 104 to 113°]. Fe has 4 S at 2.27 to 2.31 Å and 1 Fe at 2.76 Å [FeS₄ tetrahedron]. S1 has 2 Fe at 2.27 Å and 2 Cu at 2.28 and 2.29 Å. S2 has 3 Fe (1 at 2.28, 1 at 2.30 and 1 at 2.31 Å) and 1 Cu at 2.32 Å. The shortest Cu–Fe distance is 3.71 Å and Cu–Cu 3.80 Å.", "Formation energy: −0.644 eV per atom, from fcc Cu (space group Fm-3m), ferromagnetic bcc Fe (space group Im-3m) and orthorhombic S₈ (space group Fddd).", "Magnetism: antiferromagnetic, with no net moment. Spins are parallel out to 2.76 Å, and opposed in all of the Fe–Fe pairs at 3.65 Å and in all at 3.80 Å. The moments within atomic spheres, whose radii are about 0.4 of each atom's shortest bond and so grow with it, are Fe ±3.46, S2 ±0.06 μB. r²SCAN searched the magnetic orders from 36 collinear starts, and its best with opposed spins was then relaxed in r²SCANh, as were parallel spins. In r²SCANh it lies 293 meV per Fe below them. On r²SCANh's own k-mesh, which can miss the band edges, the parallel state's gap is 0.31 eV, against this one's 1.58. In r²SCAN itself, the best order with opposed spins lies 380 meV per Fe below parallel spins. The parallel state has little or no gap there.", "r²SCAN had relaxed the crystal to 18.38 Å³ per atom.", "In our tests HSE06 gave gaps of over 1 eV to several magnetic chalcogenides of V to Ni that may really be metals. So this one's gap may be false too, and its energy and structure are less sure than usual.", "Band gap (r²SCANh): 1.58 eV, indirect, from the zone-boundary point k = (0, 0.5, 0.5) to the zone-boundary point k = (0.5, 0.5, 0.5). The least direct gap is 1.72 eV, at the zone-boundary point k = (0, 0.5, 0.5). On this structure r²SCAN's gap is 0.83 eV, and direct. Here k is in the reciprocal axes of the conventional cell."], "on_the_method": {"caveats": ["In our tests HSE06 gave gaps of over 1 eV to several magnetic chalcogenides of V to Ni that may really be metals. So this one's gap may be false too, and its energy and structure are less sure than usual."]}}, "run_times": {"this_calculation": ["r²SCAN single point, 4 runs (24 atoms): from 20 s (18 k-points, spin-polarised) to 29 s (24 k-points, spin-polarised) on 4 vCPUs (AMD EPYC), summing to 98 s.", "r²SCAN single point, 38 runs (spin-polarised): from 19 s to 2.7 min (both of those: 24 atoms, 72 k-points, light settings) on 16 vCPUs, summing to 41 min.", "r²SCAN relaxation, 3 runs (24 atoms, spin-polarised): from 26 s (48 k-points, 5 steps) to 41 s (48 k-points, 6 steps) on 16 vCPUs (AMD EPYC), summing to 98 s.", "r²SCAN single point, 3 runs (24 atoms, 72 k-points, spin-polarised, light settings): 57 s to 1.8 min each on 16 vCPUs, summing to 3.7 min.", "r²SCANh single point, 3 runs (24 atoms, 18 k-points, spin-polarised): 49 s to 3.0 min each on 16 vCPUs, summing to 6.1 min.", "PBEsol+U single point, 3 runs (24 atoms, 8 k-points, spin-polarised): 10 to 17 s each on 4 vCPUs (AMD EPYC), summing to 39 s.", "r²SCANh single point, 2 runs (24 atoms, 18 k-points, spin-polarised): 7.2 to 14 min each on 16 vCPUs.", "PBEsol+U search for the lowest filling of the orbitals (24 atoms, 8 k-points, spin-polarised, light settings): 1.7 min on 4 vCPUs (AMD EPYC).", "r²SCANh relaxation, 2 runs (24 atoms, 18 k-points, spin-polarised): 3.5 min (4 steps) and 5.8 min (5 steps) on 16 vCPUs (Intel Xeon).", "r²SCAN single point with band energies, 3 runs (24 atoms, 90 k-points, spin-polarised): from 29 s (bands at 10 k-points) to 94 s (bands at 119 k-points) on 16 vCPUs, summing to 3.1 min.", "r²SCANh single point with band energies (24 atoms, 18 k-points, bands at 4 k-points, spin-polarised): 2.4 min on 16 vCPUs (Intel Xeon).", "Together these used 24 vCPU-hours."]}}